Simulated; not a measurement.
{"property": "capture of carriers at a defect's level", "host": "zinc-blende GaAs", "formula": "GaAs", "space_group": "F-43m", "defect": "S on a site of As next to a vacancy of As", "symbol": "S_As–v_As", "level": "(+1/0)", "series": ["Capture at the levels of S_As–v_As in zinc-blende GaAs", "Capture at the (+1/0) level of S_As in zinc-blende GaAs, alone and with a neighbouring defect", "Capture at the (+1/0) level of v_As in zinc-blende GaAs, alone and with a neighbouring defect"], "method": "Every value is calculated by DFT, and not measured, in our plane-wave PAW DFT code. Each is under its method's name: the screened hybrid HSE06; DD-r²SCAN, which is r²SCAN with a share of 1/ε∞ = 0.086 of unscreened exact exchange; the middle-range hybrid HISS; or plain r²SCAN, whose gap is too narrow. The cell has 216 sites, on r²SCAN's lattice, with one mean-value k-point and smooth cutoffs centred on 300 eV (HSE06 and HISS) and 360 eV (DD-r²SCAN and r²SCAN). The defect's runs and the band edges take large frozen cores for As. Each charge's start came from a search of many sites, shapes and spins in r²SCAN and HSE06, on an earlier build. HSE06 relaxed those starts. To find two states that a downhill path joins, one charge's structure is then given the other charge and relaxed. Each method relaxed both states at those spins, and followed each along the line through the minima, with closed shells kept unpolarised. Lower electronic states were searched for at both minima's structures, and not at the other points. The points take a looser SCF tolerance than the default, which moved a test's energy by under 0.2 meV. Where the carrier leaves its orbital on the defect, the difference of the two curves is extended as a straight line. Levels have Kumagai and Oba's correction (Phys. Rev. B 89, 195205), and count from that method's own band edges. The ions beyond the cell are added, as a second vibration that a point charge displaces, to the relaxation energies, Huang–Rhys factors, light, barriers and cross-sections. Cross-sections follow Alkauskas, Yan and Van de Walle (Phys. Rev. B 90, 075202), on each method's anharmonic curves. All take HSE06's electron–phonon coupling with the bands within 26 meV of the edge, uncorrected for the cell's charge, and a point charge's Sommerfeld factor at HSE06's harmonic mean mass. That analysis is by our own code. There is no spin–orbit coupling, dispersion term, vibrational entropy or narrowing of the gap by vibrations.", "lab_check": {"result": "This kind missed most of the marks that were set before it was compared with measurements. Only its levels passed. The figures are HSE06's, mostly for Si, Ge and GaN, and no gate oxide or silicon nitride was checked.", "levels": "Passed in HSE06 and DD-r²SCAN, and missed in the other two. 55 of 57 were found, and missed by 0.13 eV on average (10% of the gap), and by up to 0.67. DD-r²SCAN's missed by 0.13, HISS's by 0.18 and r²SCAN's by 0.28. Differences within a host missed by 0.14 eV, which is 90% of their mean size, though those over 0.2 eV had the right sign in 93% of pairs. The only three in oxides (Ga₂O₃ and ZnO) were all about 0.4 eV too shallow (34 to 71% of their depth). HSE06's gaps of GaN and AlN are 8% too narrow, and the other hybrids' 5 to 16% too wide. Oxides' gaps may be further off.", "relaxation_energies": "Missed. 20 were too large by 0.17 eV on average (53% of the measured mean), as an offset and not a factor, and the other hybrids' were larger still. In GaN about 0.07 eV of that comes from how the measured ones are defined. Changes within a host were good to 28%, and those over 0.1 eV had the right sign in 96% of pairs. Ten phonon energies were 37% too low, largely as they leave out the ions beyond the cell.", "light": "Missed. All 16 energies were too low, by 0.45 eV on average (17%; DD-r²SCAN's missed by 12% and HISS's by 11%) and by up to 1.3 in ZnO, though changes over 0.2 eV within a host all had the right sign. Ten widths in GaN were within 11% on average, but their order was unreliable.", "cross_sections": "Missed badly. 30 of 44 got a value. The 16 that release under three times their relaxation energy were off by a median factor of 10, and by up to 10⁵. The other 14 were off by a median factor of about 6,000, and by up to 10¹⁰ or more, nearly all too low, as were all 7 at attractive centres.", "barriers": "Missed. The cross-sections' own had a value for only 11, which missed by 0.02 eV on average, or as much as their size. Of the 16 classical barriers on the curves, 8 were under 0.1 eV, and the rest were 0.12 to 2.3 eV. So a high barrier or a small cross-section here doesn't show that the real capture is slow."}, "known_error": "A random sample, of 69 levels of 25 defects, was repeated in HSE06 in a cell about twice as large, at one k-point. In gaps over 2 eV the levels moved by 0.3% of the gap on average, the relaxation energies by 1.5% of their mean and the barriers by 5% of theirs. In narrower gaps those were 1.3%, 7% and 27%, the last mostly in a few cases. Cross-sections typically moved under twofold, but at worst by over 10⁵ (in Ge). By the later, fuller set of those repeats, about one in nine distances between the minima, and one in seven Huang–Rhys factors, moved by 10% or more. Searching 26 crossings in all coordinates changed their barriers by about 20% of their mean, and lowered 5 by over 0.1 eV. In a small cell, VASP's HSE06 repeated 172 sums of the two relaxation energies to 0.3% of their mean in the wider gaps, and to 0.5% in the narrower. In one more it ended in another electronic state, and was 55% higher. A barrier that rests on an extended curve is rough. Searching 61 defects again, with three times the random moves, found a lower state at 7 of their 183 stable charges (4%).", "definitions": "Q is the mass-weighted distance along the straight line from the higher charge's minimum (x = 0) to the lower's (x = 1). A charge's relaxation energy is its energy at the other's structure above its own minimum. Its phonon energy is from the cell's curvature along Q about that minimum, and its Huang–Rhys factor counts the phonons in its relaxation. A barrier on the curves is the least classical energy at which the two states meet, with the carrier at its band's edge. Tunnelling or a crossing off the line can make a real activation energy far lower, and a repulsive centre's field adds to it. Marcus's is (released − λ)²/4λ, for the mean relaxation energy λ, where the two are within twofold. A capture is inverted if it releases more than the final charge's relaxation energy. Light's energies are vertical ones, between the level and that band's edge. They're given where they lie in the gap and both charges keep the carrier on the defect, and don't show that it glows. A width is at half height, for a Gaussian. It takes one vibration along the line for all those in the cell, and so is narrower than they would give wherever soft and stiff ones both take part. A cross-section is for direct capture by many phonons alone, into one final structure, and is the coefficient over √(3kT/m), with the density-of-states mass. It leaves out capture through excited or hydrogen-like states, other vibrations, Auger capture and light, so a real one can be far larger. The carrier is taken to be in its band, though many oxides trap holes by themselves. A host's atom between the sites, with an empty site beside it, has sometimes just swung aside by about 1 Å, with its bonds whole. A small v is a vacancy.", "notes_with_values_in_HSE06_unless_they_name_another_method": ["Some of these results are doubtful; see the notes after them."], "band_gap_eV": {"HSE06": 1.35, "DD-r²SCAN": 1.35, "HISS": 1.72, "r²SCAN": 0.96}, "level_above_valence_band_eV": {"HSE06": 0.35, "DD-r²SCAN": 0.4, "HISS": 0.61, "r²SCAN": 0.18}, "distance_between_the_minima_u½Å": {"HSE06": 10.97, "DD-r²SCAN": 10.6, "HISS": 10.43, "r²SCAN": 9.95}, "longest_move_of_an_atom_Å": {"HSE06": 0.88, "DD-r²SCAN": 0.87, "HISS": 0.87, "r²SCAN": 0.83}, "part_of_each_relaxation_energy_from_ions_beyond_the_cell_eV": 0.01, "states": [{"charge": 1, "net_spin_μB": 1, "structure_in_HSE06": "One S lies on a 4-fold site of As, with 3 Ga at 2.37 to 2.39 Å. One Ga lies between the sites, with 2 As at 2.55 to 2.68 Å and 2 Ga at 2.73 to 3.04 Å. A 4-fold site of As is empty, 4.06 Å from the S and 1.48 Å from the Ga. A 4-fold site of Ga is empty, 2.52 Å from the S and 1.20 Å from the Ga. The two empty sites are 2.45 Å apart. Those two atoms are 3.46 Å apart.", "relaxation_is_a_rough_one_from_an_extended_curve_in": "HSE06, DD-r²SCAN, HISS and r²SCAN", "relaxation_energy_eV": {"HSE06": 0.46, "DD-r²SCAN": 0.46, "HISS": 0.65, "r²SCAN": 0.39}, "phonon_energy_meV": {"HSE06": 8, "DD-r²SCAN": 9, "HISS": 9, "r²SCAN": 8}, "Huang_Rhys_factor": {"HSE06": 53.0, "DD-r²SCAN": 51.0, "HISS": 68.0, "r²SCAN": 45.0}}, {"charge": 0, "net_spin_μB": 0, "structure_in_HSE06": "One S lies on a 4-fold site of As, with 3 Ga at 2.38 Å. One Ga lies between the sites, with 2 As at 2.52 Å and 1 Ga at 2.58 Å. A 4-fold site of As is empty, 4.07 Å from the S and 1.81 Å from the Ga. A 4-fold site of Ga is empty, 2.53 Å from the S and 1.27 Å from the Ga. The two empty sites are 2.45 Å apart. Those two atoms are 3.72 Å apart.", "relaxation_energy_eV": {"HSE06": 0.36, "DD-r²SCAN": 0.33, "HISS": 0.43, "r²SCAN": 0.29}, "phonon_energy_meV": {"HSE06": 11, "DD-r²SCAN": 10, "HISS": 11, "r²SCAN": 9}, "Huang_Rhys_factor": {"HSE06": 33.0, "DD-r²SCAN": 32.0, "HISS": 39.0, "r²SCAN": 31.0}}], "electron_capture": {"reaction": "S_As–v_As(+1) + e⁻ → S_As–v_As(0)", "centre": "attractive", "energy_released_eV": {"HSE06": 1.0, "DD-r²SCAN": 0.95, "HISS": 1.11, "r²SCAN": 0.78}, "barrier_on_the_curves_eV": {"HSE06": "not found, as the level stops moving", "DD-r²SCAN": "not found, as the level stops moving", "HISS": "not found, as the level stops moving", "r²SCAN": "not found, as the level stops moving"}, "Marcus's_barrier_eV": {"HSE06": 0.21, "DD-r²SCAN": 0.2, "HISS": 0.15, "r²SCAN": 0.15}, "emitted_light_eV": {"HSE06": 0.64, "DD-r²SCAN": 0.62, "HISS": 0.68, "r²SCAN": 0.49}, "its_width_at_0_K_eV": {"HSE06": 0.06, "DD-r²SCAN": 0.06, "HISS": 0.08, "r²SCAN": 0.07}, "no_cross_section": "The curves give none."}, "hole_capture": {"reaction": "S_As–v_As(0) + h⁺ → S_As–v_As(+1)", "centre": "neutral", "energy_released_eV": {"HSE06": 0.35, "DD-r²SCAN": 0.4, "HISS": 0.61, "r²SCAN": 0.18}, "barrier_rests_on_an_extended_curve_in": "DD-r²SCAN and HISS", "barrier_on_the_curves_eV": {"HSE06": 0.02, "DD-r²SCAN": 0.01, "HISS": 0.0, "r²SCAN": 0.05}, "Marcus's_barrier_eV": {"HSE06": 0.0, "DD-r²SCAN": 0.0, "HISS": 0.0, "r²SCAN": 0.02}, "absorbed_light_that_frees_the_carrier_eV": {"HSE06": 0.71, "DD-r²SCAN": 0.72, "HISS": 1.04, "r²SCAN": 0.47}, "direct_multiphonon_cross_section_at_300_K_cm²": {"HSE06": 4.9e-15, "DD-r²SCAN": 7.8e-15, "HISS": 7.6e-15, "r²SCAN": 7e-16}, "its_range_among_the_hybrids_in_decades": 0.2, "in_HSE06": {"coupling_eV_per_u½Å": 0.0028, "coupling_taken_at": "S_As–v_As(+1)", "Sommerfeld_factor_at_300_K": 1.0, "coefficient_at_300_K_cm³_per_s": 7.5e-08, "cross_section_cm²": {"150 K": 4.8e-15, "450 K": 4.2e-15}, "its_activation_energy_near_300_K_eV": -0.01}}, "agreement_between_methods": {"the_level_lies": {"in the gap's lower half": "HSE06, DD-r²SCAN, HISS and r²SCAN"}, "the_electron's_capture_is": {"inverted": "HSE06, DD-r²SCAN, HISS and r²SCAN"}, "the_hole's_capture_is": {"not inverted": "HSE06, DD-r²SCAN, HISS and r²SCAN"}, "range_of_λ_among_the_hybrids_as_percent_of_its_mean": 32}, "atoms_in_HSE06": {"orbital_that_takes_the_carrier": "By Löwdin's projections at x = 0.5 and one k-point, which can make like atoms differ, it has 17% on Ga2 (mostly p), 14% on Ga1 (mostly p), 10% on Ga6 (mostly p) and 10% on Ga7 (mostly p), and 12% on the half of the atoms that is furthest from the defect.", "bonds_and_near_distances_that_change_most_Å_from_+1_to_0": ["Ga7–Ga2 4.207 → 2.930", "Ga6–Ga7 4.353 → 3.854", "Ga7–Ga1 3.877 → 3.455", "Ga7–As6 2.401 → 2.631", "Ga2–As4 2.467 → 2.631", "Ga6–Ga1 2.735 → 2.576", "As1–Ga1 2.676 → 2.518", "Ga7–As5 2.403 → 2.503", "Ga7–As3 2.406 → 2.482"], "shortest_distances_between_a_vacancy's_neighbours_Å": ["Ga–Ga 2.73 → 2.58 (4.01 in the perfect crystal)", "Ga–Ga 3.04 → 3.46 (4.01 in the perfect crystal)", "Ga–Ga 4.21 → 2.93 (4.01 in the perfect crystal)", "Ga–Ga 3.88 → 3.46 (4.01 in the perfect crystal)", "Ga–Ga 3.92 → 3.85 (4.01 in the perfect crystal)", "Ga–Ga 4.35 → 3.85 (4.01 in the perfect crystal)"], "columns": "atom | place at x = 0, in Å from the defect's middle | move to x = 1, in Å | moments at x = 0 and 1, in μB | Bader charges likewise", "nearest_atoms": ["S1 | -0.69 1.62 -1.68 | -0.01 0.00 -0.01 | 0.01 0.00 | -0.97 -0.98", "Ga1 | 0.56 -0.53 0.73 | 0.44 -0.20 -0.08 | 0.19 0.00 | 0.39 0.48", "As1 | 1.99 -1.21 -1.42 | 0.13 -0.06 -0.11 | 0.00 0.00 | -0.77 -0.81", "Ga2 | -1.88 0.17 2.40 | -0.17 -0.36 -0.22 | 0.17 0.00 | 0.60 0.55", "As2 | 2.09 1.46 1.23 | 0.04 0.01 -0.02 | 0.00 0.00 | -0.80 -0.81", "Ga3 | -2.02 0.25 -3.09 | -0.04 -0.01 0.03 | 0.00 0.00 | 0.94 0.93", "Ga4 | -2.05 3.02 -0.32 | -0.02 -0.03 0.01 | 0.00 0.00 | 0.93 0.93", "Ga5 | 0.70 2.99 -3.06 | -0.01 0.00 0.00 | 0.00 0.00 | 0.93 0.93", "Ga6 | 0.90 -2.58 2.50 | 0.08 0.04 -0.03 | 0.17 0.00 | 0.60 0.64", "Ga7 | -2.28 -2.88 -0.46 | 0.23 0.63 0.57 | 0.01 0.00 | 0.74 0.55", "As3 | -3.47 -1.18 -1.67 | 0.00 -0.01 0.04 | 0.01 0.00 | -0.80 -0.81", "As4 | -0.62 1.56 4.01 | -0.10 -0.20 -0.17 | 0.03 0.00 | -0.80 -0.78", "As5 | -3.50 -4.11 1.21 | 0.03 0.09 -0.02 | 0.00 0.00 | -0.80 -0.80", "As6 | -0.60 -4.12 -1.66 | -0.11 0.22 0.22 | 0.00 0.00 | -0.80 -0.78"]}, "curves_in_HSE06": {"columns": "x | Q in u½Å | the cell's energy in eV above its own minimum, of S_As–v_As(+1) | of S_As–v_As(0). Brackets mark a point that the curve leaves out, as one charge's electrons are changing their state there or before it, and a dash one that wasn't obtained.", "points": ["-1.28 | -14.00 | 2.586 | 2.997", "-0.96 | -10.51 | 1.406 | 1.818", "-0.67 | -7.31 | 0.638 | 1.049", "-0.34 | -3.75 | 0.148 | 0.550", "0.00 | 0.00 | 0.000 | 0.346", "0.12 | 1.37 | 0.015 | 0.312", "0.25 | 2.74 | 0.054 | 0.279", "0.38 | 4.11 | 0.106 | 0.237", "0.50 | 5.48 | 0.165 | 0.186", "0.62 | 6.86 | 0.228 | 0.126", "0.75 | 8.23 | 0.294 | 0.067", "0.88 | 9.60 | 0.361 | 0.020", "1.00 | 10.97 | (0.425) | 0.000", "1.34 | 14.72 | (0.780) | 0.288", "1.47 | 16.09 | (1.143) | 0.647", "1.63 | 17.83 | – | 1.477", "1.76 | 19.28 | – | 2.692"]}, "host_crystal": {"primitive_cell_Å": ["2.8340 -2.8341 0.0000", "-2.8340 0.0000 -2.8340", "2.8340 2.8341 0.0000"], "supercell_matrix": [[3, 6, 3], [3, 0, 3], [3, 0, -3]], "nearest_image_Å": 17, "means_over_directions_in_r²SCAN": {"optical_permittivity": 11.67, "static_permittivity": 13.6, "mean_longitudinal_optical_phonon_meV": 36}, "masses_of_one_band_and_valley_in_HSE06": {"electron": {"density_of_states": 0.061, "harmonic_mean": 0.061}, "hole": {"density_of_states": 0.58, "harmonic_mean": 0.13}}}, "notes_on_the_results": {"notes_with_values_in_HSE06_unless_they_name_another_method": ["S_As–v_As(+1) is never the lowest charge (a negative U), by at least 0.11 eV: +2 and 0 are equal at 0.46 eV from the valence band's edge.", "In HSE06, DD-r²SCAN, HISS and r²SCAN the level stops moving along the line before it reaches the conduction band. An excited state, which an extended curve may follow, or other motions could still take it there, so this doesn't show that electrons are captured slowly.", "In HSE06, DD-r²SCAN, HISS and r²SCAN an atom moves by over 0.6 Å, so one straight vibration describes the change only roughly.", "In this host bonds that should be equal can come out slightly unequal. "]}, "run_times": ["HSE06 relaxation and search for lower electronic states in our DFT code, 3 runs (215 atoms): 28 to 45 s each on one H100.", "HSE06 in our DFT code: both charges' relaxations, the points of both curves, and the searches for lower electronic states (215 atoms): 303 s on one H100.", "HSE06 relaxation of the perfect supercell, and band edges in the primitive cell, in our DFT code (216 atoms): 13 s on one H200.", "HSE06 electron–phonon couplings with the band edges in our DFT code (215 atoms): 197 s on one H100.", "DD-r²SCAN in our DFT code: both charges' relaxations, the points of both curves, and the searches for lower electronic states (215 atoms): 457 s on one H100.", "DD-r²SCAN relaxation of the perfect supercell, and band edges in the primitive cell, in our DFT code (216 atoms): 17 s on one H100.", "HISS in our DFT code: both charges' relaxations, the points of both curves, and the searches for lower electronic states (215 atoms): 332 s on one H100.", "HISS relaxation of the perfect supercell, and band edges in the primitive cell, in our DFT code (216 atoms): 24 s on one H100.", "r²SCAN in our DFT code: both charges' relaxations, the points of both curves, and the searches for lower electronic states (215 atoms): 2,499 s on 32 vCPUs (Intel Xeon 6975P-C).", "r²SCAN relaxation of the perfect supercell, and band edges in the primitive cell, in our DFT code (216 atoms): 34 s on 32 vCPUs (AMD EPYC)."]}